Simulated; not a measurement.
{"formula": "CoP4O11", "space_group": "P2_1/c", "property": "dielectric response", "method": {"name": "r²SCAN+U (U = 2.3 eV on Co) finite displacements for the vibrations and the Born charges, by forces and Berry phases, and HSE06 perturbation theory for the electronic permittivity, at 0 K, in its magnetic order", "program": "dft", "known_error": "In our tests of this method on magnetic insulators in which HSE06 gave a value, most of them with a U, the electronic permittivity was typically 5% from the measured one (12 crystals, whose mean errors reached 10%), and the static one typically 7% (15, many measured at room temperature, whose mean errors reached 21%)."}, "notes": ["Perturbation theory here doesn't take r²SCAN with spin, so the electronic permittivity is HSE06's, on the same structure.", "The indices and the reflectance, at normal incidence, hold well below the gap and above the vibrations, and the polarisability is by Clausius and Mossotti's relation. A single permittivity is a mean over directions, and the single index and the reflectance follow from the mean electronic permittivity. The principal indices are listed lowest first, and the birefringence is their spread.", "Tensors have x along a and y in the plane of a and b, and a Born tensor is that of the atom at its site's listed position, with a row for each direction of the field. An element's sites are numbered in the structure's order.", "The listed frequencies are harmonic, at Γ and transverse, with each degenerate set given once. Stability away from Γ wasn't calculated.", "The remaining notes are on the crystal's structure and ground state.", "In our tests on oxides, the gap in r²SCAN with a U missed measured ones by 0.5 eV on average, and was about as often too wide as too narrow.", "r²SCAN+U can choose the wrong magnetic order, or give one to a crystal that really has none."], "caution": "Some of these results are doubtful; see the notes after them.", "structure": {"cell": {"a": 5.374, "b": 22.308, "c": 7.461, "beta": 110.2}, "sites": [["Co", "4e", 0.0044, 0.1141, 0.3707], ["P", "4e", 0.3077, 0.072, 0.8118], ["P", "4e", 0.3219, 0.6783, 0.5522], ["P", "4e", 0.3957, 0.6955, 0.9654], ["P", "4e", 0.4019, 0.0355, 0.2061], ["O", "4e", 0.0733, 0.076, 0.6396], ["O", "4e", 0.0862, 0.655, 0.4031], ["O", "4e", 0.1914, 0.6825, 0.0499], ["O", "4e", 0.2192, 0.0454, 0.3108], ["O", "4e", 0.2324, 0.0451, 0.9793], ["O", "4e", 0.2538, 0.6943, 0.7337], ["O", "4e", 0.3409, 0.5658, 0.2524], ["O", "4e", 0.3519, 0.1632, 0.4856], ["O", "4e", 0.4289, 0.1357, 0.8837], ["O", "4e", 0.4473, 0.5369, 0.7036], ["O", "4e", 0.462, 0.7334, 0.4974]], "relaxed_in": "r²SCAN+U (U = 2.3 eV on Co)", "starting_structure": "a measured one from the Crystallography Open Database"}, "values": {"static_permittivity": 4.92, "electronic_permittivity": 2.43, "ionic_permittivity": 2.49, "refractive_index": 1.56, "principal_refractive_indices": [1.545, 1.563, 1.572], "birefringence": 0.027, "reflectance_below_the_gap": 0.048, "electronic_polarisability_Å3_per_formula_unit": 16.2, "static_permittivity_tensor": [[3.97, 0, -0.2], [0, 5.71, 0], [-0.2, 0, 5.08]], "electronic_permittivity_tensor": [[2.39, 0, -0.02], [0, 2.44, 0], [-0.02, 0, 2.47]], "born_charges_e": [{"site": "Co", "mean": 2.47, "tensor": [[2.57, -0.32, 0.33], [0.05, 2.3, 0.05], [0.03, 0.14, 2.56]]}, {"site": "P1", "mean": 3.67, "tensor": [[3.16, 0.49, 0.21], [-0.4, 4.06, -0.07], [-0.03, -0.21, 3.77]]}, {"site": "P2", "mean": 3.77, "tensor": [[3.14, -0.18, -0.01], [-0.1, 4.27, -0.26], [-0.29, -0.01, 3.9]]}, {"site": "P3", "mean": 3.62, "tensor": [[3.19, -0.49, -0.63], [0.08, 3.91, 0.15], [-0.05, 0.25, 3.76]]}, {"site": "P4", "mean": 3.5, "tensor": [[3.41, -0.24, -0.56], [-0.24, 3.56, 0.02], [0.01, 0.1, 3.52]]}, {"site": "O1", "mean": -1.35, "tensor": [[-1.08, 0.01, -0.32], [0.11, -1.04, 0.31], [-0.31, 0.29, -1.94]]}, {"site": "O2", "mean": -1.36, "tensor": [[-1.09, -0.17, -0.28], [-0.17, -1.21, -0.36], [-0.33, -0.39, -1.79]]}, {"site": "O3", "mean": -1.43, "tensor": [[-1.78, -0.35, 0.43], [-0.51, -1.36, 0.21], [0.45, 0.12, -1.14]]}, {"site": "O4", "mean": -1.42, "tensor": [[-1.86, 0.36, 0.48], [0.44, -1.2, -0.22], [0.51, -0.23, -1.19]]}, {"site": "O5", "mean": -1.66, "tensor": [[-1.11, -0.16, 0.32], [-0.08, -1.05, 0.54], [0.27, 0.51, -2.81]]}, {"site": "O6", "mean": -1.76, "tensor": [[-1.02, 0.16, 0.56], [0.14, -1.01, -0.31], [0.51, -0.29, -3.25]]}, {"site": "O7", "mean": -1.41, "tensor": [[-1.75, 0.41, -0.18], [0.53, -1.33, 0.2], [-0.39, 0.27, -1.13]]}, {"site": "O8", "mean": -1.41, "tensor": [[-1.77, -0.54, -0.19], [-0.6, -1.31, -0.16], [-0.35, -0.21, -1.15]]}, {"site": "O9", "mean": -1.77, "tensor": [[-1.5, -1.02, -0.43], [-1.18, -2.67, -0.67], [-0.35, -0.43, -1.15]]}, {"site": "O10", "mean": -1.67, "tensor": [[-1.48, -0.65, 0.09], [-1.02, -2.62, 0.08], [0.07, 0.03, -0.91]]}, {"site": "O11", "mean": -1.79, "tensor": [[-1.03, -0.4, 0.18], [-0.48, -3.28, 0.47], [0.24, 0.65, -1.06]]}], "infrared_active_frequencies_cm-1": [22, 48, 51, 62, 95, 101, 104, 113, 120, 127, 130, 141, 145, 159, 160, 168, 173, 188, 198, 198, 223, 225, 226, 238, 253, 258, 266, 278, 284, 294, 298, 314, 314, 319, 324, 333, 354, 373, 388, 390, 394, 400, 406, 419, 435, 435, 454, 465, 472, 476, 476, 498, 499, 504, 514, 518, 524, 534, 545, 576, 585, 622, 641, 676, 682, 733, 743, 751, 766, 777, 778, 926, 952, 1007, 1042, 1045, 1062, 1065, 1090, 1129, 1138, 1179, 1182, 1195, 1198, 1283, 1291, 1305, 1305, 1327, 1327, 1344, 1346], "permittivity_that_each_adds": [0.05, 0.0, 0.0, 0.0, 0.01, 0.01, 0.0, 0.0, 0.0, 0.02, 0.0, 0.01, 0.0, 0.0, 0.03, 0.0, 0.0, 0.13, 0.13, 0.01, 0.1, 0.16, 0.0, 0.02, 0.0, 0.01, 0.01, 0.01, 0.0, 0.03, 0.03, 0.12, 0.02, 0.01, 0.02, 0.01, 0.0, 0.02, 0.0, 0.1, 0.0, 0.0, 0.0, 0.18, 0.01, 0.05, 0.17, 0.01, 0.06, 0.03, 0.02, 0.05, 0.09, 0.0, 0.01, 0.01, 0.01, 0.01, 0.01, 0.0, 0.01, 0.01, 0.01, 0.03, 0.02, 0.0, 0.01, 0.02, 0.03, 0.0, 0.0, 0.19, 0.05, 0.08, 0.0, 0.02, 0.0, 0.04, 0.02, 0.0, 0.0, 0.01, 0.01, 0.0, 0.02, 0.01, 0.04, 0.01, 0.0, 0.0, 0.0, 0.0, 0.07], "other_optical_frequencies_cm-1": [39, 41, 53, 54, 59, 79, 86, 94, 104, 104, 115, 115, 125, 129, 137, 140, 146, 157, 165, 177, 192, 194, 200, 207, 211, 228, 233, 248, 267, 280, 281, 287, 287, 306, 316, 323, 324, 337, 354, 356, 379, 380, 389, 400, 403, 405, 406, 410, 426, 435, 435, 443, 451, 464, 468, 478, 499, 520, 537, 542, 574, 578, 585, 589, 621, 640, 664, 678, 730, 740, 766, 776, 781, 781, 941, 941, 952, 1011, 1020, 1056, 1070, 1118, 1121, 1128, 1167, 1178, 1192, 1199, 1292, 1294, 1312, 1313, 1329, 1329, 1346, 1346], "highest_polar_longitudinal_frequency_cm-1": 1415}, "ground_state": {"method": "r²SCAN+U", "program": "dft", "energy_above_hull_meV_per_atom": 0, "magnetic_order": "ferromagnetic", "kind_of_order_is_decided_in_this_method": false}, "notes_on_the_results": {"notes": ["Of the 2.49 that the ions add to the mean permittivity, 0.19 comes from the vibration at 926 cm⁻¹ (kinetic energy 85% O and 15% P). The lowest vibration that adds 0.1 or more is at 188 cm⁻¹ (53% Co, 36% O and 11% P), and adds 0.13. The polar vibrations' mean frequency, weighted by what each adds and taken over inverse squares, is 326 cm⁻¹. That leaves out those under 141 cm⁻¹, which together add only 0.10.", "The lowest optical vibration's kinetic energy is 70% O and 20% P, and the highest one's 55% O and 45% P.", "The lowest vibration at Γ, at 22 cm⁻¹, is too near zero to tell whether the crystal would distort.", "The structure's symmetry forbids piezoelectricity.", "For comparison, the crystal was relaxed again and calculated wholly in PBEsol, with a U of 3.32 eV on Co. Its volume there is 0.9% larger. Its gap on the k-mesh is then 3.16 eV. That gives a mean electronic permittivity of 2.64 and no firm static one, with the lowest vibration at 15i cm⁻¹. That relaxation, and any run in PBEsol with phonons or Berry phases, count in this record's times, but not in its values.", "The remaining notes are on the crystal's structure and ground state.", "The magnetic order is undecided, since the lowest states are too close to rank with confidence.", "The gap depends on the order: in r²SCAN+U and on the same k-points, another state, with opposed spins and no net moment, has a gap that is 0.14 eV wider."]}, "run_times": {"this_property": ["r²SCAN+U finite-difference Γ-point phonons with their ground state (64 atoms, 15 k-points, spin-polarised): 56 min on 16 vCPUs (AMD EPYC).", "r²SCAN+U single point with Berry-phase polarisation, 97 runs (64 atoms, 30 k-points, spin-polarised): 43 s to 2.4 min each on 16 vCPUs, summing to 2.5 h.", "HSE06 single point (64 atoms, 6 k-points, spin-polarised): 24 min on 16 vCPUs (AMD EPYC).", "HSE06 DFPT permittivity and Born charges with their ground state (64 atoms, 6 k-points, further k-points of its own for the field's response, spin-polarised): 18 min on 32 vCPUs (AMD EPYC).", "PBEsol+U single point, 3 runs (64 atoms, spin-polarised): from 23 s (15 k-points) to 74 s (48 k-points) on 16 vCPUs (AMD EPYC), summing to 2.0 min.", "PBEsol+U search for the lowest filling of the orbitals (64 atoms, 6 k-points, spin-polarised, light settings): 5.7 min on 16 vCPUs (AMD EPYC).", "PBEsol+U relaxation (64 atoms, 15 k-points, spin-polarised, 9 steps): 56 s on 16 vCPUs (AMD EPYC).", "PBEsol+U single point with band energies, 2 runs (64 atoms, 48 k-points, spin-polarised): 76 s (bands at 20 k-points) and 94 s (bands at 45 k-points) on 16 vCPUs (AMD EPYC).", "PBEsol+U DFPT Γ-point phonons, permittivity and Born charges with their ground state (64 atoms, 15 k-points, spin-polarised): 6.0 h on 16 vCPUs (AMD EPYC).", "Together these used 170 vCPU-hours."]}}